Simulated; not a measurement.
{"film": "amorphous In–Ga oxide (In:Ga = 1:5)", "defect": "a proton", "series": "Protons in whole cells of amorphous In–Ga–Zn oxides, from film to film", "method": "Plane-wave PAW DFT in our DFT code, at the one k-point (¼, ¼, ¼) and at the film's own fixed lattice. r²SCAN found the structures, with the middle of a smooth cutoff at 330 eV in the searches and then at 540 eV. HSE06, DD-PBE0 and HISS are single points at those structures, at 510 eV. DD-PBE0 has 1/ε∞ = 0.298 of exact exchange, by the film's calculated ε∞, and HISS is a double range-separated hybrid. An even number of electrons was relaxed without spin, and then tested for a lower magnetic state in r²SCAN, but not in the hybrids. \"HSE06, relaxed\" has each structure converged again in HSE06. The search alone was at the k-point (½, ½, ½). A site is named by the metals about its O in the perfect film. The proton was relaxed from three starts on every O, and from more on the lower ones, with no anneal of the film. The hydride was relaxed in holes throughout the cell, and again about the lowest. A minimum or a hop wasn't kept if its atoms that move over 0.5 Å are 20 or more, and form a chain across the cell, and so join their own images. A glass can relax for good when it's disturbed. So at low or limiting minima the defect was undone and the film relaxed, and any gain of over 0.05 eV was added back there, and at each minimum that is nearer to that film than to the first. That test can miss a gain, so a low site may still owe some of its depth to one. It can also find a gain that a form hadn't taken, which puts that form too high. H⁻ was also searched at a few single sites of the same cell, at (¼, ¼, ¼) and with its hops. The lowest of those forms count too where, after tests for a chain and for a gain, they lie clearly under the others in r²SCAN or in a hybrid's single point. At −1, H was also searched throughout the cell as a hydroxyl beside two electrons that metals trap, mostly by drawing two metals together as the O between them made way. That search was at (¼, ¼, ¼), and passed over any form whose undoing left the glass itself lower. Each such form has its own correction for images. It had no hops, so how fast it arises is unknown. Hops between those minima were then tried in rounds, the likeliest to carry the flow first, by nudged elastic bands or from guessed saddles, and each saddle was converged and relaxed down both sides. It gets the lesser of their gains, and lies no lower than either. A converged elastic band also joins its own ends, at its top, and a low one that failed to was run longer, with twice the images. A band can step over a narrow saddle or a gain, or pass through a minimum or a hop that spans the cell, and so may join its ends too low. The search paired only minima whose O lie within 3.5 Å in the perfect film, and tried at most two hops between two O. But the film can shift two O together, so a last stage also allowed pairs whose O lie further apart, and any hop that was guessed to be low. It tried those that were likely to lower the way across, in up to six rounds. The long-range barrier is the top of the lowest way that was found from a site to its own periodic image, over the cell's lowest site, without the zero-point energy. The diffusivity D is that of one defect in equilibrium on the whole periodic network, as the mean of three axes. The search aims at the lowest way in any direction, so D is often that of one channel, which repeats from cell to cell. Rates are from harmonic transition-state theory with quantum modes and no thermal expansion, times Skodje and Truhlar's tunnelling factor for a parabolic barrier. A prefactor is one saddle's rate divided by exp(−barrier/kT), so it includes the zero-point energy, which the barrier leaves out. Every method's rate has r²SCAN's prefactor, in which any other mode within 15 cm⁻¹ of zero counts as 15. The modes are the whole cell's, at the search's settings. A site's share of the time includes its vibrations' free energy, and a rate from the lowest site counts only for that site's share. Only the sites and saddles that matter most were converged at 540 eV, and have their own hybrids and modes. The rest keep the search's energies, moved as those moved on average, though a hybrid can reorder them by a few tenths of an eV. A linear fit of ours, of the hybrids' energies to interatomic distances, then picked any further minima of charge +1 that a hybrid might put under the lowest, and up to three of those were converged too. One was passed over if it lay in another relaxed film, or if its own or a neighbour's undoing showed a gain in r²SCAN, or by that fit one of over half its depth in a hybrid. No value is the fit's. It also picked saddles to converge, where their assumed heights made a hybrid's way across seem too low or too high. A step's free energy is never taken as lower than that of either end. Where unconverged minima more than halved D in that way, the weightiest were converged too. A missed hop would make D too low, and a missed deeper site too high. A real film also has rarer and deeper sites than one cell, and other defects that trap, so fewer defects should move more slowly there. A formation energy has the Fermi level at the same method's conduction edge, with the atoms at rest, counts O from ½O₂ and H from ½H₂, and has Kumagai and Oba's correction for a charge's images, as the mean over the cell's converged structures at that charge. The level is the Fermi level at which the lowest forms that were found at the two charges tie, wherever they lie in the cell. It's counted from that edge, so one in the gap is negative. D at the edge is for the Fermi level at the conduction edge, if the proton freely becomes the cell's lowest hydride or, where that was searched, its lowest hydroxyl beside two trapped electrons, which are assumed not to move. It counts H's own three modes in each. A hydride can in fact hop, which may raise it by several decades where the (+1/−1) level is in the gap, while a lower form at −1 would lower it. In, Ga and Zn count as bonded to O within 2.65, 2.35 and 2.5 Å, and to H within 2.45, 2.2 and 2.25. A bond to O is broken or made if it passes that by 0.15 Å on both sides.", "film's_making": "The film is modelled by 8 cubic, periodic and stoichiometric cells of 180 atoms, with no surface and no hydrogen of their own. A learned potential cooled each from a melt, at 10 K/ps from 1,900 to 700 K, at no pressure. r²SCAN relaxed the cells to zero pressure, though a cube keeps a shear stress of about 1 GPa, and aged them: it put a vacancy (neutral, and +2) or a proton at each O, or a hydride beside each metal atom, relaxed, undid that and relaxed again, and kept any form that was over 0.04 eV lower with no O–O or metal–metal bond. A wider search can still find lower ones. A sputtered or ALD film isn't made so, and its structure may differ.", "known_errors": "In six cells of different compositions, r²SCAN's search went on with more starts at every O and about 70% more hops, but within its limits on which minima it pairs. That moved the barrier by at most 0.04 eV (3%), and D at 300 °C by at most 0.4 of a decade. An anneal by a learned potential, of 32 ps at up to 900 K, then led to a deeper site in two, by 0.12 and 0.18 eV (9 and 15% of the barrier, and about a decade in D), or in all six, by up to 0.5, if changes that span the cell count. In 14 cells the lowest site and the two weightiest saddles were converged again in a cell eight times as large, in r²SCAN at the lower cutoff and with no new search. The heights of 27 saddles moved by 0.12 eV (root mean square; 9% of the mean barrier), and by up to 0.3, while 1 didn't converge. None of those cells was of lowered density. Some of a site's depth in a hybrid may be a gain of the film's that r²SCAN lacks. The remaining tests were of single hops in such films. At the full cutoff and with opposite finite differences, 12 hops' r²SCAN prefactors moved by 0.08 of a decade (root mean square; 20%), but the harmonic approximation itself wasn't tested. At the same structures, 31 r²SCAN barriers differed in VASP by 0.05 eV (root mean square; 6%). Against the RPA at the same structures, 36 barriers of defects with H were on average 12% lower in r²SCAN, and 7 to 8% in HSE06 and DD-PBE0, while HISS's scattered by 12%. For 24 of bare vacancies, the root mean square difference was 5% in HSE06 and DD-PBE0, 10% in r²SCAN and 14% in HISS.", "lab_check": "For H⁺ in crystalline In₂O₃, HSE06's diffusivity at 450 °C was 6 times the measured one, within our bar of 30 times, but its activation energy was 44% (0.21 eV) too high, which misses our bar of 25%. In amorphous InGaZnO₄, HSE06's diffusivity (a geometric mean of eight cells) was off from four measured ones by a factor of 12 (from the logarithms' root mean square), within the bar of 30, being about 12 times too low at 100 °C and 19 times too high at 400. Its activation energy was 54% (0.44 eV) over the slope through those four, which misses the bar of 25%, and the other methods' were 46 to 68% over. The search was widened after the first comparison, in which HSE06 had a factor of 14 and 61%. The four are from one study, by way of a later paper's figure, of films rich in H whose ratio we took to be 1:1:1, and don't lie on one line: deuterium's slope up to 200 °C is 0.89 eV, and H's from 300 °C is 1.29. In crystalline ZnO, where we set no bar as measured slopes disagree, HSE06's diffusivity at 300 °C was about 85 times two measured ones, which traps may lower. Models of films' anneals and transistors' drift that were built on like calculations have missed their tests against measurements.", "cell": {"name": "cell 3", "atoms": "In12 Ga60 O108", "side_Å": 13.06, "film's_density_g/cm³": 5.5, "defects_per_cm³": "4e+20"}, "search": "480 relaxations and 384 tried hops (24 of them in the last stage) gave 387 minima and 299 saddles that were kept. Of those, 1 sites and 13 tops were converged at 540 eV and kept, which in r²SCAN at 300 °C have 100% of the defect's time and 94% of the resistance. The main ones are given.", "lowest_sites": [{"site": "O 83 (InGa2)", "hydrogen": [{"nearest_O_Å": 1.019, "next_O_Å": 1.54, "between_those_O_Å": 2.56, "nearest_O's_metals": "Ga at 1.85 Å (4 O), In at 2.12 Å (6 O)", "Bader_charge_e": 0.63}], "film's_change": {"furthest_move": "Ga by 0.76 Å", "move_over_0.5_Å": "1 Ga and 1 O", "bonds_broken": "1 Ga–O", "bonds_made": "1 Ga–O"}, "share_of_the_defect's_time_in_r²SCAN": {"100 °C": "100%", "400 °C": "100%"}}], "lowest_way_across_in_r²SCAN": {"steps": 11, "sites": "O 161 (Ga3), O 83 (InGa2), O 177 (Ga2), O 98 (Ga3), O 157 (Ga3), O 161 (Ga3)"}, "limiting_steps": [{"step": "the proton moves to another O", "top": "a saddle", "sites": ["Ga3", "Ga3"], "H_moves_Å": 2.32, "film's_change": {"furthest_move": "O by 0.80 Å", "move_over_0.5_Å": "1 O", "bonds_made": "1 Ga–O"}, "hydrogen": [{"nearest_O_Å": 1.185, "next_O_Å": 1.25, "between_those_O_Å": 2.4, "nearest_O's_metals": "Ga at 1.83 Å (4 O), Ga at 1.92 Å (5 O)", "Bader_charge_e": 0.62}], "atoms_within_3.5_Å_of_the_moving_H_xyz": "H 0.00 0.00 0.00; O 0.54 -0.33 1.00; O -0.58 -0.04 -1.11; Ga 0.00 -1.82 -1.08; O 1.33 1.90 -1.12; Ga 0.29 0.73 2.47; Ga 0.17 1.20 -2.40; Ga 2.22 -1.26 0.99; O -1.60 -2.36 -0.18; Ga 0.36 2.83 0.17; O 1.75 -1.26 -2.02; O 1.05 -2.80 0.14; Ga -2.84 -1.02 0.03; O -2.60 -0.23 1.81; O -1.42 2.83 -0.25; O 0.52 2.47 1.95; O 3.08 0.58 0.67", "imaginary_wavenumber_cm⁻¹": 736, "over_the_lowest_site_eV": {"r²SCAN": 1.58, "HSE06": 1.62, "DD-PBE0": 1.64, "HISS": 1.68, "HSE06, relaxed": 1.62}, "prefactor_from_r²SCAN's_lowest_site_THz": {"100 °C": 93.0, "200 °C": 47.0, "300 °C": 32.0, "400 °C": 24.0}, "share_of_the_network's_resistance_in_r²SCAN": {"100 °C": "51%", "400 °C": "22%"}, "sets_the_barrier_in": ["r²SCAN", "HISS"]}, {"step": "the proton turns on its O", "top": "a saddle", "sites": ["In2Ga"], "H_moves_Å": 2.46, "film's_change": {"furthest_move": "O by 0.46 Å"}, "hydrogen": [{"nearest_O_Å": 0.972, "next_O_Å": 2.13, "between_those_O_Å": 3.08, "nearest_O's_metals": "Ga at 1.86 Å (4 O), In at 2.24 Å (6 O)", "Bader_charge_e": 0.56}], "atoms_within_3.5_Å_of_the_moving_H_xyz": "H 0.00 0.00 0.00; O 0.15 -0.33 -0.90; O -0.63 0.38 2.00; Ga -1.66 -0.67 -1.18; In 1.34 0.97 1.59; O -0.20 2.29 0.47; In 1.72 0.88 -1.96; O -2.52 0.91 -0.96; O 2.38 1.63 -0.05; O 2.50 -0.79 1.35; O -2.24 -1.93 0.04; Ga -1.48 2.18 1.79; Ga -0.44 3.20 -1.09; Ga -1.41 -0.97 2.97", "imaginary_wavenumber_cm⁻¹": 345, "over_the_lowest_site_eV": {"r²SCAN": 1.57, "HSE06": 1.62, "DD-PBE0": 1.64, "HISS": 1.7, "HSE06, relaxed": 1.62}, "prefactor_from_r²SCAN's_lowest_site_THz": {"100 °C": 46.0, "200 °C": 48.0, "300 °C": 51.0, "400 °C": 54.0}, "share_of_the_network's_resistance_in_r²SCAN": {"100 °C": "34%", "400 °C": "43%"}}, {"step": "the proton turns on its O", "top": "a saddle", "sites": ["Ga3"], "H_moves_Å": 2.35, "film's_change": {"furthest_move": "O by 0.40 Å"}, "hydrogen": [{"nearest_O_Å": 0.967, "next_O_Å": 2.15, "between_those_O_Å": 2.99, "nearest_O's_metals": "Ga at 1.85 Å (4 O), Ga at 2.01 Å (5 O)", "Bader_charge_e": 0.6}], "atoms_within_3.5_Å_of_the_moving_H_xyz": "H 0.00 0.00 0.00; O 0.76 0.02 0.60; O -0.61 0.12 -2.06; Ga 0.28 -1.48 -1.67; Ga 0.51 1.15 2.04; O -1.28 -1.99 -0.66; O -2.35 0.09 1.25; Ga 2.50 -0.97 0.46; Ga -2.61 -0.72 -0.59; O 1.36 -2.38 -0.41; O 1.50 2.08 -1.62; O -0.47 -2.07 2.26; Ga 0.57 3.12 -0.38; O 0.75 2.83 1.42; Ga 0.40 1.49 -2.99; O 3.27 0.86 0.16; O 2.01 -0.90 -2.58; O -1.20 3.12 -0.80; O -0.64 0.60 3.34", "imaginary_wavenumber_cm⁻¹": 528, "over_the_lowest_site_eV": {"r²SCAN": 1.62, "HSE06": 1.67, "DD-PBE0": 1.69, "HISS": 1.74, "HSE06, relaxed": 1.68}, "prefactor_from_r²SCAN's_lowest_site_THz": {"100 °C": 34.0, "200 °C": 35.0, "300 °C": 37.0, "400 °C": 39.0}, "share_of_the_network's_resistance_in_r²SCAN": {"100 °C": "1%", "400 °C": "6%"}}, {"step": "the proton moves to another O", "top": "a saddle", "sites": ["Ga2", "Ga3"], "H_moves_Å": 2.18, "film's_change": {"furthest_move": "O by 0.96 Å", "move_over_0.5_Å": "2 O", "bonds_broken": "2 Ga–O", "bonds_made": "1 Ga–O"}, "hydrogen": [{"nearest_O_Å": 1.197, "next_O_Å": 1.25, "between_those_O_Å": 2.29, "nearest_O's_metals": "Ga at 1.83 Å (4 O), Ga at 1.87 Å (4 O)", "Bader_charge_e": 0.61}], "atoms_within_3.5_Å_of_the_moving_H_xyz": "H 0.00 0.00 0.00; O 1.07 -0.17 0.51; O -0.48 0.30 -1.12; Ga 1.43 0.38 -1.24; Ga 1.26 -1.91 1.03; Ga -2.18 -0.14 -1.60; O -1.57 -2.55 0.53; O 2.11 2.04 -1.04; O -1.08 2.79 0.98; Ga -2.70 -1.27 1.29; O -3.25 -0.10 -0.04; O 1.00 1.01 2.93; In 0.45 3.29 -0.35; O 0.22 -2.19 2.52; O 1.78 -2.90 -0.43; O 2.38 -0.58 -2.45", "imaginary_wavenumber_cm⁻¹": 1063, "over_the_lowest_site_eV": {"r²SCAN": 1.59, "HSE06": 1.6, "DD-PBE0": 1.62, "HISS": 1.7, "HSE06, relaxed": 1.59}, "prefactor_from_r²SCAN's_lowest_site_THz": {"100 °C": 290.0, "200 °C": 120.0, "300 °C": 73.0, "400 °C": 53.0}, "share_of_the_network's_resistance_in_r²SCAN": {"100 °C": "1%", "400 °C": "3%"}, "sets_the_barrier_in": ["HSE06", "DD-PBE0", "HSE06, relaxed"]}], "long-range_barrier_eV": {"r²SCAN": 1.58, "HSE06": 1.6, "DD-PBE0": 1.62, "HISS": 1.68, "HSE06, relaxed": 1.59}, "its_range_across_methods": {"eV": 0.09, "percent_of_their_mean": 6}, "that_barrier_plus_the_lowest_site's_formation_energy_eV": {"r²SCAN": 0.36, "HSE06": 0.55, "DD-PBE0": 1.04, "HISS": 0.94, "HSE06, relaxed": 0.58}, "level_(+1/−1)_between_the_lowest_forms,_with_H⁻_alone_at_−1,_from_the_conduction_edge_eV": {"r²SCAN": 0.99, "HSE06": 0.84, "DD-PBE0": 0.37, "HISS": 0.55, "HSE06, relaxed": 0.81}, "that_level_with_the_lower_of_H⁻_and_a_hydroxyl_beside_two_trapped_electrons_eV": {"r²SCAN": 0.88, "HSE06": 0.69, "DD-PBE0": 0.23, "HISS": 0.41, "HSE06, relaxed": 0.67}, "methods_agree_on_that_one's_sign": true, "diffusivity": {"100 °C": {"log10_of_D_in_cm²/s": {"r²SCAN": -21.4, "HSE06": -21.9, "DD-PBE0": -22.1, "HISS": -22.6, "HSE06, relaxed": -21.9}, "range_in_decades": 1.2, "log10_of_D_at_the_edge": "the same", "proton's_over_deuteron's_in_r²SCAN": 2.0}, "200 °C": {"log10_of_D_in_cm²/s": {"r²SCAN": -17.0, "HSE06": -17.5, "DD-PBE0": -17.7, "HISS": -18.1, "HSE06, relaxed": -17.5}, "range_in_decades": 1.1, "log10_of_D_at_the_edge": "the same", "proton's_over_deuteron's_in_r²SCAN": 1.7}, "300 °C": {"log10_of_D_in_cm²/s": {"r²SCAN": -14.1, "HSE06": -14.6, "DD-PBE0": -14.8, "HISS": -15.2, "HSE06, relaxed": -14.6}, "range_in_decades": 1.0, "log10_of_D_at_the_edge": "the same", "proton's_over_deuteron's_in_r²SCAN": 1.5}, "400 °C": {"log10_of_D_in_cm²/s": {"r²SCAN": -12.1, "HSE06": -12.5, "DD-PBE0": -12.7, "HISS": -13.1, "HSE06, relaxed": -12.5}, "range_in_decades": 1.0, "log10_of_D_at_the_edge": "the same", "proton's_over_deuteron's_in_r²SCAN": 1.4}}, "Arrhenius_fit_of_D": {"activation_energy_eV": {"r²SCAN": 1.55, "HSE06": 1.57, "DD-PBE0": 1.57, "HISS": 1.59, "HSE06, relaxed": 1.57}, "log10_of_D0_in_cm²/s": {"r²SCAN": -0.5, "HSE06": -0.8, "DD-PBE0": -0.9, "HISS": -1.2, "HSE06, relaxed": -0.8}}, "notes": ["The defect was undone at 58 minima of charge +1, and gains of up to 0.48 eV were added back at 42 of all 387.", "At 2 of the converged sites and tops the run in relaxed HSE06 failed or moved away, so the HSE06 single point stands in, plus the others' mean change on relaxing."], "run_times": ["rough r²SCAN relaxations of a search, in our DFT code, 57 runs (180 atoms): 45 to 402 s each on 4 vCPUs (AMD EPYC, Intel Xeon).", "rough r²SCAN searches for saddles, from guesses or nudged elastic bands, with their descents, in our DFT code, 267 runs (181 atoms): 102 to 4,088 s each on 4 vCPUs (AMD EPYC, Intel Xeon).", "rough r²SCAN nudged elastic bands with twice the images, and their saddles and descents, in our DFT code, 3 runs (181 atoms): 976 to 3,050 s each on 8 vCPUs (AMD EPYC, Intel Xeon).", "rough r²SCAN searches for saddles, from guesses or nudged elastic bands, with their descents, in our DFT code, 24 runs (181 atoms): 100 to 876 s each on 8 vCPUs (AMD EPYC, Intel Xeon).", "rough r²SCAN relaxations of a search, in our DFT code, 7 runs (180 atoms): 49 to 254 s each on 8 vCPUs (Intel Xeon).", "r²SCAN relaxation and single point, in our DFT code, 5 runs (181 atoms): 206 to 377 s each on 8 vCPUs (AMD EPYC, Intel Xeon).", "single points in HSE06, DD-PBE0, HISS, with the search for lower states, in our DFT code, 14 runs (181 atoms): 41 to 87 s each on one H100.", "HSE06 relaxation and single point, in our DFT code, 5 runs (181 atoms): 25 to 49 s each on one H100.", "the whole cell's rough r²SCAN force constants, by finite differences, in our DFT code, 10 runs (181 atoms): 135 to 195 s each on one H100.", "r²SCAN saddle search and single point, in our DFT code, 9 runs (181 atoms): 245 to 759 s each on 8 vCPUs (AMD EPYC, Intel Xeon).", "HSE06 saddle search and single point, in our DFT code, 9 runs (181 atoms): 32 to 44 s each on one H100.", "the molecule H₂ in each method, in our DFT code (2 atoms): 52 s on one H200."]}